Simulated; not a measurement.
{"what": "The passage of one Ca atom through monolayer 1H-MoTe₂ with one Mo vacancy.", "series": ["Metals through monolayer 1H-MoTe₂ with one Mo vacancy (the metal changes)", "Ca through openings in monolayer 1H-MoTe₂ (the opening changes)", "Ca through sheets with one metal vacancy (the sheet changes)"], "method": "Plane-wave PAW DFT in our DFT code, with a smooth cutoff about 450 eV, Gaussian smearing of 0.01 eV, a dipole correction and a search for lower electronic states at each minimum and top. Structures, and every value that names no other method, are from r²SCAN+rVV10 on Γ alone, at its own lattice constant. The values of HSE06+rVV10, rev-vdW-DF2, RPBE are single points at those structures, and not their own minima or saddles. HSE06's rVV10 has our DFT code's own fitted damping. RPBE has no dispersion. Each value under energies includes the change that r²SCAN+rVV10 gave on a Γ-centred 3×3 k-mesh. The periodic cell is neutral, with one guest, and the sheet free-standing, with no substrate, metal film or field. Energies are static, with no zero-point or thermal terms, and with collinear spin and no spin–orbit coupling.", "search": "The learned potential PET-MAD-S 1.6 proposed the structures: it dropped the atom on up to ten spots of each face (or of one, where they're alike) and put it at 16 random places in the sheet, all within 2.6 Å of the defect's middle, and relaxed 2 ways through, of which 1 had its minima relaxed in DFT. The minima and tops given here were then relaxed in r²SCAN+rVV10, with every atom free and the cell fixed, the tops by a climbing elastic band. The atom was also dropped into the widest channel in r²SCAN+rVV10 itself. The path is the lowest over all those hops, which may be joined through copies by symmetry. Hops that looked far lower than the highest weren't climbed. No path was tried on which the atom stays behind in place of one of the sheet's, so a lower route may exist.", "lab_check": "The barriers are unchecked, as we found no measured one for a metal's passage through a known opening. Against related measurements, mostly on supported sheets or bulk crystals, r²SCAN+rVV10 missed two of our marks. Taking a top under the free atom's energy plus 0.3 eV as passable, it gave 4 of 5 reported outcomes (3 of them inferred with DFT's help), but not the only one that was blocked, Au at bilayer silica. For K on graphene it gave a binding 46% (0.46 eV) stronger, and a height just over 7% lower, than those on graphite, against marks of 25% and 7%. It met our marks on 6 bond lengths in graphene's holes (1.2% off on average; 4 are EXAFS fits of N-doped carbon powders) and on adatoms' sites and magnetism (5 of 6 right, but not Co's site).", "known_errors": "The search can miss a lower path or minimum. A second one, with other random starts and twice the effort, moved 5 of 58 random cases' barriers by over 0.1 eV: one down by 0.4 eV (53%), and four up by 8 to 14%. Another learned potential led DFT to a barrier over 0.1 eV lower in 2 of 27 (by 4 to 5%), and to such a deeper minimum in 1 of 28 (by 7% of its binding). Cells about twice as large moved 10 barriers by 0.05 eV on average (1.5% of their mean, but 45% of the smallest), and their binding energies by up to 7%, though the cases that depend most on the k-mesh weren't among them. In 4 cases VASP, on the same structures, differed by up to 0.02 eV in the barrier (at most 8%) and up to 0.13 eV in the binding energy (29% of that one).", "definitions": "A minimum counts if the guest has pulled none of the sheet's atoms from its place and lies within 3.4 Å of the defect's axis, or else only where no other was found. A landing is the lowest such one that an atom dropped from that side relaxed into, which can lie within the sheet, or at which the proposed paths stopped at over 2.3 Å from the middle on that side, if the way from there has the same top. A barrier is the path's top over that landing, so it leaves out the energy to get away again afterwards. The binding energy is the free atom's and the empty sheet's, less that of the deepest minimum that counts, which needn't lie on the path. A height is over the sheet's middle plane, as that lies about the atom. The solid metal is fcc Ca.", "empty_sheet": {"cell": "Te42Mo20", "unstrained_lattice_constant_A": 3.54, "faces_are_alike": true, "widest_straight_channel_radius_to_the_nuclei_A": 2.06, "cell_moment_muB": {"r²SCAN+rVV10": 4.0, "HSE06+rVV10": 4.0, "rev-vdW-DF2": 4.0, "RPBE": 4.0}, "highest_filled_and_lowest_empty_level_from_the_upper_vacuum_eV": {"r²SCAN+rVV10": [-4.87, -4.43], "HSE06+rVV10": [-5.09, -4.28]}, "about": "This is the lowest form that was found from starts near the plain cut. One whose atoms have hopped to other sites could be lower.", "largest_move_as_the_opening_relaxed_A": 0.32}, "free_atom_moment_muB": {"r²SCAN+rVV10": 0.0, "HSE06+rVV10": 0.0, "rev-vdW-DF2": 0.0, "RPBE": 0.0}, "outcome": "A trap lies on the path, out of which the atom has to climb about 2.6 eV in r²SCAN+rVV10, more than the barrier from above. In r²SCAN+rVV10 the opening holds the atom 3.8 eV more tightly than the perfect sheet does, so getting away costs more than passing.", "energies": {"barrier_from_above_eV": {"r²SCAN+rVV10": 0.69, "HSE06+rVV10": 0.46, "rev-vdW-DF2": 0.74, "RPBE": 0.76}, "binding_energy_eV": {"r²SCAN+rVV10": 5.16, "HSE06+rVV10": 5.05, "rev-vdW-DF2": 4.61, "RPBE": 4.04}, "top_over_the_free_atom_eV": {"r²SCAN+rVV10": -2.54, "HSE06+rVV10": -2.52, "rev-vdW-DF2": -2.08, "RPBE": -1.6}, "top_over_the_deepest_minimum_eV": {"r²SCAN+rVV10": 2.62, "HSE06+rVV10": 2.53, "rev-vdW-DF2": 2.53, "RPBE": 2.44}, "deepest_minimum_over_the_solid_metal_eV": {"r²SCAN+rVV10": -2.92}, "top_over_the_solid_metal_eV": {"r²SCAN+rVV10": -0.3}, "deepest_minimum_over_an_adatom_on_the_perfect_sheet_eV": {"r²SCAN+rVV10": -3.77, "HSE06+rVV10": -3.66, "rev-vdW-DF2": -3.65, "RPBE": -3.58}, "top_over_an_adatom_on_the_perfect_sheet_eV": {"r²SCAN+rVV10": -1.15, "HSE06+rVV10": -1.13, "rev-vdW-DF2": -1.12, "RPBE": -1.14}}, "agreement": {"barrier_from_above": "The 4 functionals span 0.30 eV (43% of r²SCAN+rVV10's value), and agree on the sign.", "binding_energy": "The 4 functionals span 1.12 eV (22% of r²SCAN+rVV10's value), and agree on the sign.", "top_over_the_free_atom": "The 4 functionals span 0.94 eV (37% of r²SCAN+rVV10's value), and agree on the sign."}, "landing_from_above": {"height_A": 3.59, "nearest_neighbours_A": {"Te": [2.89, 2.91, 2.91]}, "guest_hirshfeld_moment_muB": 0.0, "guest_bader_charge_e": 1.41, "largest_move_of_a_sheet_atom_A": 0.69, "cell_moment_muB": {"r²SCAN+rVV10": 0.0, "HSE06+rVV10": 0.0, "rev-vdW-DF2": 2.0, "RPBE": 2.0}, "highest_filled_and_lowest_empty_level_from_the_upper_vacuum_eV": {"r²SCAN+rVV10": [-3.99, -3.66], "HSE06+rVV10": [-4.22, -3.59]}}, "deepest_minimum": {"height_A": -0.0, "nearest_neighbours_A": {"Te": [2.94, 2.94, 2.96, 2.96, 2.97, 2.97]}, "guest_hirshfeld_moment_muB": 0.07, "guest_bader_charge_e": 1.31, "largest_move_of_a_sheet_atom_A": 0.53, "cell_moment_muB": {"r²SCAN+rVV10": 2.0, "HSE06+rVV10": 2.0, "rev-vdW-DF2": 2.0, "RPBE": 2.0}, "highest_filled_and_lowest_empty_level_from_the_upper_vacuum_eV": {"r²SCAN+rVV10": [-5.1, -4.85], "HSE06+rVV10": [-5.38, -4.76]}}, "top_of_the_path": {"height_A": 2.31, "nearest_neighbours_A": {"Te": [2.8, 2.8, 2.81]}, "guest_hirshfeld_moment_muB": 0.0, "guest_bader_charge_e": 1.41, "largest_move_of_a_sheet_atom_A": 1.17, "cell_moment_muB": {"r²SCAN+rVV10": 0.0, "HSE06+rVV10": 0.0, "rev-vdW-DF2": 2.0, "RPBE": 2.0}, "highest_filled_and_lowest_empty_level_from_the_upper_vacuum_eV": {"r²SCAN+rVV10": [-4.52, -4.15], "HSE06+rVV10": [-4.77, -4.09]}, "energy_of_bending_the_sheet_alone_eV": 2.09}, "path": {"about": "From above to below, in r²SCAN+rVV10, without the finer mesh. Energies count from the landing from above, and the images' include the smearing's entropy.", "steps": [{"minimum_eV": 0.0, "height_A": 3.59, "nearest_neighbours_A": {"Te": [2.89, 2.91, 2.91]}}, {"hop": "climbed", "top_eV": 0.68, "images_height_A": [3.59, 3.16, 2.31, 1.36, 0.72, 0.32, -0.0], "images_eV": [0.0, 0.24, 0.68, -0.15, -1.22, -1.8, -1.95], "images_cell_moment_muB": [0.0, 0.0, 0.0, 0.0, 0.0, 2.0, 2.0]}, {"minimum_eV": -1.95, "height_A": -0.0, "nearest_neighbours_A": {"Te": [2.94, 2.94, 2.96, 2.96, 2.97, 2.97]}}, {"hop": "a copy of another by symmetry", "top_eV": 0.68, "images_height_A": [0.0, -0.32, -0.72, -1.36, -2.31, -3.16, -3.59], "images_eV": [-1.95, -1.8, -1.22, -0.15, 0.68, 0.24, 0.0], "images_cell_moment_muB": [2.0, 2.0, 0.0, 0.0, 0.0, 0.0, 0.0]}, {"minimum_eV": 0.0, "height_A": -3.59, "nearest_neighbours_A": {"Te": [2.89, 2.91, 2.91]}}], "crosses_this_far_from_the_axis_A": 0.0}, "structures": {"about": "Cartesian positions in Å, from r²SCAN+rVV10, of the guest and of 24 of the sheet's atoms about its way.", "cell": [[15.928, 3.065, 0.0], [-10.619, 12.261, 0.0], [0.0, 0.0, 18.0]], "empty": ["Te 1.80 -1.00 1.67", "Te 1.80 -1.00 -1.67", "Mo -1.86 3.22 0.00", "Te 0.00 1.91 1.51", "Te 0.00 1.90 -1.51", "Te -1.76 5.14 1.86", "Te -1.76 5.14 -1.86", "Mo 3.71 -0.03 0.00", "Mo 1.85 3.23 0.00", "Te 3.54 2.03 1.79", "Te 3.54 2.03 -1.79", "Te 1.76 5.15 1.86", "Te 1.76 5.15 -1.86", "Mo -1.83 -3.14 0.00", "Te 0.00 -4.06 1.80", "Te 0.00 -4.06 -1.80", "Mo -3.72 -0.03 0.00", "Te -1.80 -1.00 1.67", "Te -1.80 -1.00 -1.67", "Te -3.55 2.03 1.79", "Te -3.55 2.03 -1.79", "Mo 1.83 -3.14 0.00", "Te 3.58 -4.09 1.83", "Te 3.57 -4.09 -1.83"], "landing_from_above": ["Ca -0.11 -0.06 3.67", "Te 2.02 -1.17 2.03", "Te 1.58 -0.92 -1.43", "Mo -1.80 3.15 0.05", "Te 0.00 2.35 2.04", "Te 0.00 1.83 -1.42", "Te -1.80 5.18 1.83", "Te -1.76 5.11 -1.80", "Mo 3.63 0.02 0.14", "Mo 1.83 3.15 0.14", "Te 3.58 2.07 1.90", "Te 3.49 2.02 -1.70", "Te 1.81 5.22 1.86", "Te 1.76 5.07 -1.77", "Mo -1.84 -3.17 -0.12", "Te -0.05 -4.06 1.75", "Te 0.04 -4.06 -1.84", "Mo -3.66 -0.02 -0.12", "Te -1.69 -0.98 1.43", "Te -1.96 -1.13 -2.00", "Te -3.55 1.98 1.75", "Te -3.49 2.06 -1.83", "Mo 1.83 -3.13 0.05", "Te 3.59 -4.15 1.82", "Te 3.55 -4.08 -1.80"], "deepest_minimum": ["Ca 0.02 -0.02 0.00", "Te 1.97 -1.14 1.89", "Te 1.97 -1.14 -1.89", "Mo -1.75 3.26 0.00", "Te 0.01 2.29 1.86", "Te 0.01 2.29 -1.86", "Te -1.79 5.21 1.85", "Te -1.79 5.21 -1.85", "Mo 3.66 -0.05 0.00", "Mo 1.80 3.23 0.00", "Te 3.51 2.03 1.77", "Te 3.51 2.03 -1.77", "Te 1.79 5.21 1.83", "Te 1.79 5.21 -1.83", "Mo -1.90 -3.18 0.00", "Te 0.01 -4.05 1.77", "Te 0.01 -4.05 -1.77", "Mo -3.72 -0.14 0.00", "Te -1.99 -1.16 1.86", "Te -1.99 -1.16 -1.87", "Te -3.48 1.99 1.74", "Te -3.48 1.99 -1.74", "Mo 1.90 -3.15 0.00", "Te 3.60 -4.15 1.83", "Te 3.60 -4.15 -1.83"], "top_of_the_path": ["Ca 0.08 0.06 2.59", "Te 2.42 -1.43 2.21", "Te 1.61 -0.94 -1.25", "Mo -1.82 3.25 0.11", "Te -0.01 2.83 2.22", "Te 0.00 1.87 -1.24", "Te -1.85 5.33 1.82", "Te -1.76 5.11 -1.83", "Mo 3.71 -0.01 0.18", "Mo 1.84 3.25 0.19", "Te 3.59 2.09 1.92", "Te 3.43 2.00 -1.66", "Te 1.85 5.37 1.84", "Te 1.77 5.08 -1.79", "Mo -1.88 -3.21 -0.02", "Te -0.03 -4.09 1.79", "Te 0.04 -4.00 -1.78", "Mo -3.73 -0.05 -0.03", "Te -2.27 -1.32 1.91", "Te -1.86 -1.08 -1.68", "Te -3.57 1.99 1.79", "Te -3.44 2.02 -1.77", "Mo 1.91 -3.21 0.10", "Te 3.70 -4.28 1.80", "Te 3.55 -4.10 -1.83"]}, "run_times": ["relaxation with r²SCAN+rVV10 in our DFT code (3 atoms): 9 s on 8 vCPUs (AMD EPYC).", "starting structures, relaxed by the learned potential PET-MAD-S 1.6 (62 atoms): 40 s on 4 vCPUs (AMD EPYC).", "r²SCAN+rVV10 relaxations in our DFT code, with searches for lower electronic states, 26 runs (62 to 63 atoms): 270 to 4,697 s each on 16 vCPUs (AMD EPYC, Intel Xeon).", "a search for resting places and paths, by the learned potential PET-MAD-S 1.6 (63 atoms): 137 s on 8 vCPUs (Intel Xeon).", "r²SCAN+rVV10 climbing elastic band in our DFT code, with a search for lower electronic states at its top (63 atoms): 2,578 s on 16 vCPUs (Intel Xeon).", "single points in our DFT code, with searches for lower electronic states, by r²SCAN+rVV10, rev-vdW-DF2, RPBE, 5 runs (1 to 63 atoms): 50 to 2,744 s each on 16 vCPUs (AMD EPYC, AMD EPYC 9755).", "HSE06+rVV10 single point in our DFT code, started from r²SCAN+rVV10's, with searches for lower electronic states, 4 runs (1 to 63 atoms): 21 to 96 s each on one H100.", "single points in our DFT code, with searches for lower electronic states, by r²SCAN+rVV10 (62 atoms): 627 s on 16 vCPUs (AMD EPYC).", "HSE06+rVV10 single point in our DFT code, started from r²SCAN+rVV10's, with searches for lower electronic states (62 atoms): 86 s on one H200.", "r²SCAN+rVV10 relaxation of the solid metal in our DFT code (1 atoms): 23 s on 8 vCPUs (AMD EPYC)."]}